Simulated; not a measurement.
{"formula": "Sr2CuAu3Sb4", "space_group": "P-4m2", "property": "optical response and colour of a metal", "method": {"name": "r²SCAN+rVV10", "program": "dft", "known_error": "In our tests on 21 metals, its reflectance near 633 nm missed the measured one by 4 percentage points in the median, but by 19 to 28 in copper, TiN and AuAl₂, and in an earlier test by 38 in VN."}, "notes": ["The spectrum is that of independent particles, without local fields or spin–orbit coupling. The free electrons' damping isn't calculated, but taken as 0.1 eV. The transitions between bands are smeared by 0.1 eV, and their lifetimes, which would smooth peaks and dips, are left out.", "A reflectance is a flat surface's at normal incidence, and the colour is that of its mirror reflection in daylight. They and ε are means over polarisations. The film is free-standing and has that mean ε, and the sunlight is AM1.5G. The sphere is far smaller than the wavelength, and a value for a range is a mean over photon energy.", "r²SCAN+rVV10 puts the filled d bands of Au too high, so any transitions from them begin too low, in a true metal by some tenths of an eV.", "The lowest plasmon is taken as the first energy at which ε₁ rises through zero with an ε₂ under 2, or under 5 if that zero is sharp. The strongest peak of energy loss can lie far higher. Over 8 eV ε₁ often grazes zero, so the plasmon can be many eV wide, and another zero could have counted. Its energy hasn't been tested against measurement."], "values": {"unscreened_plasma_energy_of_free_electrons_eV": 4.33, "least_unscreened_plasma_energy_over_polarisations_eV": 2.23, "polarisation_of_plasmon_and_onset": "across c", "lowest_plasmon_eV": 12.28, "interband_onset_eV": null, "reflectance_percent": {"450 nm": 49, "550 nm": 47, "633 nm": 45, "650 nm": 44}, "permittivity_at_633_nm": {"ε1": 10, "ε2": 17}, "interband_ε2": {"0.5 eV": 34, "0.75 eV": 21, "1 eV": 12, "1.25 eV": 7.8, "1.5 eV": 6.8, "2 eV": 18, "3 eV": 15, "5 eV": 7.0}, "colour_CIELAB": {"L*": 74, "a*": -1, "b*": -2, "C*": 2}, "sunlight_absorbed_by_an_opaque_piece_percent": 48, "daylight_through_a_10_nm_film_percent": 24, "width_of_hyperbolic_range_eV": 0.36, "absorption_of_a_small_sphere_in_water_um2_per_um3": {"400 to 700 nm": 14, "700 to 1350 nm": 8.1}, "mean_interband_ε2_from_800_to_2500_nm": 15}, "structure": {"cell": {"a": 4.637, "c": 11.489}, "sites": [["Sr", "2g", 0, 0.5, 0.2354], ["Cu", "1a", 0, 0, 0], ["Au", "1b", 0.5, 0.5, 0], ["Au", "2g", 0, 0.5, 0.6448], ["Sb", "1c", 0.5, 0.5, 0.5], ["Sb", "1d", 0, 0, 0.5], ["Sb", "2g", 0, 0.5, 0.8747]], "relaxed_in": "r²SCAN+rVV10", "starting_structure": "a calculated one from the Alexandria database"}, "ground_state": {"method": "r²SCAN+rVV10", "program": "dft", "energy_above_hull_meV_per_atom": 78, "magnetic_order": "none"}, "notes_on_the_results": {"notes": ["The free electrons' plasma energy is 4.33 eV (5.1 across c and 2.2 along c). The plasmon is given for light polarised across c, where the crystal conducts best. That polarisation's ε₁ first rises through zero at 1.57 eV, but with an ε₂ of 7.8 that is too damped to count as a plasmon. The lowest zero that is sharp, or has little loss, is the plasmon at 12.28 eV.", "Up to 8 eV, the mean ε₂ of the transitions between bands has a local peak of 18 at 2.2 eV. For light polarised across c, the ε₂ of the transitions between bands is already over 1 at 0.3 eV, the lowest energy that is looked at, so no onset is given. A clear window, in which it stays under 1 just above the plasmon, is looked for only where the plasmon lies under 5 eV.", "At 633 nm, by axis, ε is 5.4 + 12i across c and 20 + 27i along c. Depending on the polarisation, it reflects 40% across c and 54% along c, a contrast of 14 points.", "Between 0.5 and 5 eV, a small sphere of it in water absorbs with its most prominent peak at 1.50 eV, where its cross-section for each volume is 14 μm² per μm³ and ε is −2.2 + 8.0i for the polarisation that absorbs most. By 5 eV that cross-section has risen further, to 77. The sphere's plasmon needs ε₁ near −3.5 and a small ε₂.", "From 0.91 eV to 1.27 eV the crystal is hyperbolic: ε₁ is negative for one polarisation and positive for another, and in both larger in size than ε₂. The loss matters least at 1.05 eV, where ε is −21 + 15i across c and 11 + 7.7i along c. Its lower end is set by the positive ε₁, and just beyond it ε is 7.9 + 7.9i along c. Its upper end is set by the negative ε₁, and just beyond it ε is −9.5 + 9.8i across c."]}, "run_times": {"this_property": ["r²SCAN+rVV10 single point with independent-particle optics (10 atoms, 256 k-points, 128-point k-mesh for the optics, 159 bands, k·p interpolation between the k-points): 2.1 min on 4 vCPUs (AMD EPYC)."]}}